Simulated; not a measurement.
{"formula": "SrMoO4", "space_group": "I4_1/a", "property": "sound speeds, the Debye temperature, and rough estimates of the thermal conductivity", "method": {"name": "Christoffel's equation for sound, starting from the crystal as relaxed in PBE+D3", "program": "dft", "run_in": "PBE+D3", "by_quantity": ["Debye temperature, longitudinal speed of sound, transverse speed of sound: PBE+D3, from the elastic constants"], "in_general": "The elastic constants, from strained cells in the ground state's own method, give the speeds and the Debye temperature. Cahill's model gives the conductivity of a glass, and Slack's formula a rough one for the crystal, with no scattering calculated and the anharmonicity guessed from Poisson's ratio. In our test on 51 measured crystals, with r²SCAN's elastic constants, Slack's was typically off by a factor of 2.6, either way. The ground state's own program gives the stresses. Our own scripts fit the elastic constants to them, and apply the published formulas."}, "structure": {"origin_choice": 2, "cell": {"a": 5.416, "c": 12.041}, "sites": [["Sr", "4a", 0, 0.25, 0.125], ["Mo", "4b", 0, 0.25, 0.625], ["O", "16f", 0.137, 0.0119, 0.7064]], "relaxed_in": "PBE+D3", "starting_structure": "a measured one from the Crystallography Open Database"}, "values": {"longitudinal_sound_speed_of_a_polycrystal_in_km/s": 4.95, "shear_sound_speed_of_a_polycrystal_in_km/s": 2.69, "Debye_mean_of_the_sound_speeds_in_km/s": 2.98, "highest_sound_speed_in_any_direction_in_km/s": 5.41, "lowest_sound_speed_in_any_direction_in_km/s": 2.21, "acoustic_impedance_of_a_polycrystal_in_MRayl": 23.0, "Debye_temperature_from_the_elastic_constants_in_K": 362, "least_lattice_thermal_conductivity_at_300_K_by_Cahill's_model_in_W/(m_K)": 0.86, "lattice_thermal_conductivity_at_300_K_by_Slack's_formula_in_W/(m_K)": 3.2}, "notes_on_the_results": {"notes": ["Sound, from the elastic constants by the DFT code's PBE+D3: in a polycrystal 4.95 km/s lengthwise and 2.69 in shear, from a bulk modulus of 69.1 GPa, a shear modulus of 33.6 GPa and a density of 4.66 g/cm³. Its acoustic impedance is 23.0 MRayl.", "The three waves' speeds in km/s are 5.04, 2.96 and 2.70 along a; 4.66, 2.70 and 2.70 along c. Over all directions they range from 2.21 to 5.41.", "Debye temperature: 362 K, from a mean speed of 2.98 km/s, which is over the single crystal's directions and weights the slowest waves most.", "Cahill's model gives 0.86 W/(m K) at 300 K for the conductivity that its lattice would have as a glass, which is roughly the least that it could have.", "Slack's formula gives 3.2 W/(m K) at 300 K, for 12 atoms in the primitive cell and a Grüneisen parameter of 1.72, which is only guessed from Poisson's ratio, 0.29. No scattering of phonons was calculated."]}, "run_times": {"this_calculation": ["PBE+D3 relaxation in a fixed cell for the elastic constants, 4 runs (12 atoms, 128 k-points, 6 steps): 9 to 18 s each on 16 vCPUs (Intel Xeon), summing to 54 s.", "PBE+D3 relaxation in a fixed cell for the elastic constants (12 atoms, 128 k-points, 1 step): 3 s on 4 vCPUs (Intel Xeon).", "Together these used 15 vCPU-minutes."]}}